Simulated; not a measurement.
{"subject": "Segregation of Cl in place of Al to the coincidence interface of NiAl(110) with two sheets of graphene", "series": ["Guests in place of Al at the coincidence interface of NiAl(110) with two sheets of graphene, in which the guest changes", "Cl in place of Al at the interfaces of NiAl (CsCl type), in which the other material or the faces that meet changes"], "method": "Plane-wave PAW r²SCAN+rVV10, at a cutoff of 480 eV, with no spin–orbit coupling, zero-point energy or entropy. The periodic cell has 188 sites and one guest for every 1.04 nm² of the interface, 8.6 Å from its images. Its size is fixed, and its second interface, whose atoms are held, is 13.7 Å away across the NiAl. The learned potential PET-MAD proposed forms at the interface from 73 starts. r²SCAN+rVV10 relaxed 17 of those forms, mostly the likeliest to be lowest. The perfect crystal, in a cell of 128 sites, was searched likewise. Throughout, the perfect crystal included, the guest replaces one Al atom. It may prefer another sort of site, which isn't compared here. A guest beside a vacancy wasn't tried, and a large one may lie lower there. Nor was it tried on the sites of the C or inside that, where it may lie lower. Relaxations ran to 0.015 eV/Å, looser than the program's default, on 5 k-points with a Gaussian smearing of 0.25 eV. Each energy is a single point on 29 k-points, at a smearing of 0.15 eV, with a search for lower electronic states, extrapolated to no smearing. In those the program solves a few k-points and interpolates to the rest, which isn't its default, and the search's trials take a coarser mesh. The other cells' meshes are about as dense. The other methods are such single points on r²SCAN+rVV10's lowest structures, scaled to their own volume of NiAl: rev-vdW-DF2 (390 eV, lengths × 1.0083) and RPBE+D4 (390 eV, lengths × 0.9979). Neighbours are an element's atoms up to 1.25 times as far as its nearest. A segregation energy is a form's energy less that of the guest's lowest form in the perfect crystal, so a negative one means that the interface binds it. Whether the guest would dissolve or precipitate isn't tested.", "known_errors": "In our tests on 6 cases at interfaces, twice the area moved the lowest segregation energy by 0.04 eV on average (8% of the mean size, and at most 0.11 eV), and the change in the work of separation by 0.07 eV on average (8% of the mean size, and at most 0.18 eV). Harder searches on other potentials found a form over 0.05 eV lower, in the bulk or at the interface, in none of 20 random cases, and on the faces in 4 of 20. None of those tests had a compound wire or SiO2. ", "lab_check": "Too few measurements could be compared to pass or fail our segregation energies at interfaces. Against the only one, a loosely measured enthalpy at Al's interface with Al₂O₃, r²SCAN bound the guest too weakly, by 57% of the measured size.", "clean_interface": {"method": "r²SCAN+rVV10", "surface_cells_of_wire_and_partner": [9, 20], "angle_between_their_shortest_lattice_vectors_deg": 30.0, "wire_strain_percent": 0, "partner_principal_strains_percent": [0.8, -1.2], "wire_thickness_A": 13.7, "partner_thickness_A": 7.0, "wire_atoms_in_a_full_layer": 18, "wire_atoms_added_at_the_interface": 0, "wires_outer_layers": [{"atoms": 18, "spacing_from_the_partners_first_layer_A": 3.64}], "pairs_across_the_interface": {"Al-C": {"shortest_A": 3.58}, "Ni-C": {"shortest_A": 3.73}}, "work_of_separation_J_m2": 0.39, "work_of_parting_one_layer_within_the_wire_J_m2": 4.08, "found_by": "learned potentials' searches over translations and the number of the wire's formula units, with the lowest forms relaxed in r²SCAN+rVV10. The orientation and termination were chosen, and the interface was kept sharp."}, "in_the_perfect_crystal": [{"form": "in place of Al", "r²SCAN+rVV10": {"site_without_the_guest": {"neighbours": "8 Ni at a mean 2.47 Å and 6 Al at a mean 2.86 Å", "Voronoi_volume_A3": 11.7}, "guest_off_that_site_A": 0.46, "guest_to_neighbours_A": {"Ni": [2.34, 2.34, 2.34, 2.34, 2.84, 2.84, 2.84, 2.84], "Al": [2.52, 2.94, 2.94, 2.94, 2.94]}, "guest_Voronoi_volume_A3": 12.6, "largest_move_of_the_host_A": 0.12, "guest_Bader_charge_e": -0.72}}], "at_the_interface": [{"form": "in place of Al, 0.8 Å from the plane", "such_places_per_nm2": 0.96, "r²SCAN+rVV10": {"site_without_the_guest": {"neighbours": "6 Ni at a mean 2.50 Å and 4 Al at a mean 2.88 Å", "Voronoi_volume_A3": 16.6}, "guest_off_that_site_A": 1.32, "guest_to_neighbours_A": {"Al": [2.3], "Ni": [2.35, 2.35], "C": [3.08, 3.09, 3.1, 3.15, 3.16, 3.21, 3.85]}, "guest_Voronoi_volume_A3": 19.6, "largest_move_of_the_host_A": 0.19, "guest_Bader_charge_e": -0.74, "segregation_energy_eV": -3.34}}, {"form": "in place of Al, 0.8 Å from the plane", "such_places_per_nm2": 0.96, "r²SCAN+rVV10": {"site_without_the_guest": {"neighbours": "6 Ni at a mean 2.50 Å and 4 Al at a mean 2.88 Å", "Voronoi_volume_A3": 16.5}, "guest_off_that_site_A": 1.31, "guest_to_neighbours_A": {"Al": [2.3], "Ni": [2.35, 2.35], "C": [3.05, 3.08, 3.08, 3.19, 3.19, 3.26, 3.78]}, "guest_Voronoi_volume_A3": 19.6, "largest_move_of_the_host_A": 0.19, "guest_Bader_charge_e": -0.74, "segregation_energy_eV": -3.34}}, {"form": "in place of Al, 0.8 Å from the plane (the roomiest site)", "such_places_per_nm2": 1.92, "r²SCAN+rVV10": {"site_without_the_guest": {"neighbours": "6 Ni at a mean 2.51 Å and 4 Al at a mean 2.88 Å", "Voronoi_volume_A3": 16.6}, "guest_off_that_site_A": 1.33, "guest_to_neighbours_A": {"Al": [2.29], "Ni": [2.34, 2.36], "C": [2.96, 3.03, 3.11, 3.21, 3.32, 3.35, 3.6]}, "guest_Voronoi_volume_A3": 19.7, "largest_move_of_the_host_A": 0.19, "guest_Bader_charge_e": -0.74, "segregation_energy_eV": -3.33}}, {"form": "in place of Al, 0.8 Å from the plane", "such_places_per_nm2": 1.92, "r²SCAN+rVV10": {"site_without_the_guest": {"neighbours": "6 Ni at a mean 2.51 Å and 4 Al at a mean 2.88 Å", "Voronoi_volume_A3": 16.6}, "guest_off_that_site_A": 1.33, "guest_to_neighbours_A": {"Al": [2.29], "Ni": [2.34, 2.36], "C": [2.96, 2.98, 3.18, 3.2, 3.41, 3.41, 3.56, 3.63]}, "guest_Voronoi_volume_A3": 19.8, "largest_move_of_the_host_A": 0.2, "guest_Bader_charge_e": -0.74, "segregation_energy_eV": -3.33}}, {"form": "in place of Al, 0.8 Å from the plane", "such_places_per_nm2": 1.92, "r²SCAN+rVV10": {"site_without_the_guest": {"neighbours": "6 Ni at a mean 2.50 Å and 4 Al at a mean 2.88 Å", "Voronoi_volume_A3": 16.5}, "guest_off_that_site_A": 1.31, "guest_to_neighbours_A": {"Al": [2.3], "Ni": [2.35, 2.35], "C": [2.92, 2.97, 3.22, 3.33, 3.44, 3.49, 3.56, 3.63]}, "guest_Voronoi_volume_A3": 19.9, "largest_move_of_the_host_A": 0.22, "guest_Bader_charge_e": -0.74, "segregation_energy_eV": -3.32}}, {"form": "in place of Al, 0.8 Å from the plane", "such_places_per_nm2": 0.96, "r²SCAN+rVV10": {"site_without_the_guest": {"neighbours": "6 Ni at a mean 2.51 Å and 4 Al at a mean 2.88 Å", "Voronoi_volume_A3": 16.6}, "guest_off_that_site_A": 1.32, "guest_to_neighbours_A": {"Al": [2.29], "Ni": [2.35, 2.35], "C": [2.87, 3.1, 3.11, 3.25]}, "guest_Voronoi_volume_A3": 19.9, "largest_move_of_the_host_A": 0.23, "guest_Bader_charge_e": -0.75, "segregation_energy_eV": -3.32}}, {"form": "in place of Al, 3.2 Å from the plane (the tightest site)", "such_places_per_nm2": 1.92, "r²SCAN+rVV10": {"site_without_the_guest": {"neighbours": "8 Ni at a mean 2.45 Å and 6 Al at a mean 2.88 Å", "Voronoi_volume_A3": 11.5}, "guest_off_that_site_A": 0.74, "guest_to_neighbours_A": {"Ni": [2.16, 2.16, 2.3, 2.31], "Al": [2.5, 2.92, 3.02, 3.03, 3.13]}, "guest_Voronoi_volume_A3": 12.5, "largest_move_of_the_host_A": 0.33, "guest_Bader_charge_e": -0.76, "segregation_energy_eV": -0.35}}], "lowest_form": {"segregation_energy_eV": {"r²SCAN+rVV10": -3.34, "rev-vdW-DF2": -2.86, "RPBE+D4": -3.24}, "agreement": "The methods agree on the sign. In r²SCAN+rVV10, rev-vdW-DF2 and RPBE+D4 the interface binds the guest. They span 0.48 eV, or 14% of the largest."}, "cohesion": {"method": "The cell is parted between its two materials by 13 Å of vacuum, with a dipole correction, and relaxed. The change in the work of separation is the guest's energy on the faces less that in its lowest form at the interface (Rice and Wang's measure), so a positive one strengthens it and a negative one embrittles it. This is ideal brittle parting, with no plasticity, and it matters only as far as the guest gathers there. r²SCAN+rVV10 relaxed 2 of the potential's forms on the faces. The two materials stay joined at the cell's second interface.", "lab_check": "This sort missed its lab check, of the sign of a guest's effect on adhesion. With the guest in the lowest form that counted on either face, r²SCAN (in some cases r²SCAN+rVV10) had the right sign in 12 of 13 cases where it lowers a measured adhesion, and in 6 of 11 where it raises one (3 of 11 before we found values on oxides' faces unsound, and stopped counting them). With the guest kept on the wire's face those were 9 of 13 and 9 of 11. Most of the measurements are loose, and a bare face can be far more reactive than a real one.", "with_the_guest_on_the_face_of_the_wire": {"form": "1.7 Å beyond the outermost plane of the face of NiAl, with one Al site left empty 2.4 Å away", "r²SCAN+rVV10": {"site_without_the_guest": {"neighbours": "6 Ni at a mean 2.51 Å and 4 Al at a mean 2.89 Å"}, "guest_off_that_site_A": 2.43, "guest_to_neighbours_A": {"Ni": [2.25], "Al": [2.28]}, "largest_move_of_the_host_A": 0.16, "guest_Bader_charge_e": -0.73, "change_in_work_function_eV": 0.03, "segregation_energy_eV": -3.82}, "change_in_work_of_separation_eV_per_guest": {"r²SCAN+rVV10": -0.48, "rev-vdW-DF2": -0.5, "RPBE+D4": -0.41}, "at_this_coverage": {"r²SCAN+rVV10": {"J_m2": -0.07, "percent_of_the_clean_work": -19.0}}, "agreement": "The methods agree on the sign. In r²SCAN+rVV10, rev-vdW-DF2 and RPBE+D4 it lowers the work of this parting, which may not be the easiest. They span 0.09 eV, or 18% of the largest."}, "with_the_guest_on_the_face_of_the_other_material": "No form there counted, so there's no value, though that parting may be the easier one."}, "structure": {"about": "The lowest form at the interface, relaxed in r²SCAN+rVV10, in Å, from the guest outwards. The interface is normal to z.", "cell": [[8.573, 0.0, 0.0], [0.0, 12.123, 0.0], [-4.121, 0.0, 20.717]], "atoms": "Cl 0.00 0.00 0.00; Al -2.08 0.00 -0.99; Ni -0.46 2.02 -1.10; Ni -0.46 -2.02 -1.10; C -1.27 0.02 2.81; C -0.55 -1.19 2.80; C -0.55 1.24 2.79; Ni -0.50 0.00 -3.09; C 0.88 -1.19 2.78; C 0.88 1.24 2.78; C 1.59 0.02 2.78; Ni 2.44 2.07 -1.14; Ni 2.44 -2.07 -1.14; Al 0.97 1.99 -3.02; Al 0.97 -2.00 -3.02; C -1.27 -2.40 2.73; Ni 2.39 0.00 -3.02; C -2.69 0.02 2.76; C -1.27 2.45 2.73; Al 3.77 0.00 -0.94; C 1.59 -2.40 2.71; C 1.59 2.45 2.71; C 3.02 0.02 2.74; Ni -3.38 2.03 -1.12; Al -1.91 2.02 -3.02; Ni -3.38 -2.04 -1.12; Al -1.91 -2.02 -3.02; Al 0.96 4.06 -0.94; Al 0.96 -4.06 -0.94; C -2.69 -2.40 2.71; C -3.41 -1.19 2.73; C -0.55 -3.61 2.68; C -2.69 2.45 2.71; C -3.41 1.24 2.73; Ni -3.34 0.00 -3.08; Al -1.90 4.03 -0.93; Al -1.90 -4.03 -0.93; C -0.55 3.66 2.68; C 0.88 -3.61 2.67; C 0.88 3.66 2.67; C 3.02 -2.40 2.70; C 3.02 2.45 2.70; C 3.74 -1.19 2.73; C 3.74 1.24 2.73; Ni -0.47 4.01 -3.02; Ni -0.47 -4.02 -3.02; Al 0.96 0.00 -5.05; Al 3.81 2.02 -3.05; Al 3.81 -2.03 -3.05; Al -1.91 0.00 -5.06; Ni -0.48 2.02 -5.04; Ni -0.48 -2.03 -5.04; Ni 2.38 4.05 -3.05; Ni 2.38 -4.05 -3.05; C -3.41 -3.61 2.66; Al 3.81 4.06 -0.92; Al 3.81 -4.06 -0.92; C -1.27 -4.83 2.64; C -3.41 3.66 2.66; C -1.27 4.87 2.64; C 1.59 -4.83 2.64; C 1.59 4.87 2.64; C 3.74 -3.61 2.66; C 3.74 3.66 2.66; Ni 2.38 2.02 -5.04; Ni 2.38 -2.03 -5.04; C 0.18 0.00 5.99; Ni -3.34 4.04 -3.03; Ni -3.34 -4.05 -3.03; C -2.69 -4.83 2.64; C -0.54 1.21 5.99; C -0.54 -1.22 5.99; C -2.69 4.87 2.64; Ni -0.48 6.06 -1.10; C 1.60 0.00 5.99; C 3.02 -4.83 2.64; C 3.02 4.87 2.64; Al 3.79 0.00 -5.06; C -1.96 1.21 5.99; C -1.96 -1.22 5.99; C 0.18 2.42 5.99; C 0.18 -2.43 5.99; Al 0.95 4.04 -5.04; Al 0.95 -4.04 -5.04; C 2.32 1.21 5.99; C 2.32 -1.22 5.99; C -2.68 0.00 5.99; Ni 2.38 6.06 -1.11; C -0.55 -6.04 2.63; C 0.88 -6.04 2.63; C 1.61 2.42 5.99; C 1.61 -2.43 5.99; Al -1.90 4.04 -5.04; Al -1.90 -4.04 -5.04; Al 0.94 6.06 -3.02; C -2.68 2.42 5.99; C -2.68 -2.43 5.99; Ni -3.32 6.06 -1.10; C -0.54 3.63 5.98; C -0.54 -3.64 5.98; Al -1.89 6.06 -3.02; Ni -0.47 0.00 -7.07; C -4.11 0.00 5.99; C -1.96 3.63 5.99; C -1.96 -3.64 5.99; C 2.32 3.63 5.98; C 2.32 -3.64 5.98; Al 0.95 2.02 -7.06; Al 0.95 -2.02 -7.06; C -3.41 -6.04 2.63; Ni 2.38 0.00 -7.08; Al 3.81 4.04 -5.05; Al 3.81 -4.05 -5.05; Ni 5.24 2.01 -5.04; Ni 5.24 -2.02 -5.04; C 3.74 -6.04 2.63; Al -1.91 2.02 -7.06; Al -1.91 -2.02 -7.06; C -4.11 2.42 5.99; C -4.11 -2.43 5.99; C 0.18 4.85 5.98; C 0.18 -4.85 5.98; Al 3.81 6.06 -3.02; C -4.82 1.21 5.99; C -4.82 -1.22 5.99; C 1.61 4.85 5.98; C 1.61 -4.85 5.98; Ni -0.48 6.06 -5.05; C -2.68 4.85 5.98; C -2.68 -4.85 5.98; Ni -0.48 4.04 -7.08; Ni -0.48 -4.04 -7.08; Ni 2.37 6.06 -5.04; Al 3.81 2.02 -7.06; Al 3.81 -2.02 -7.06; Ni 2.38 4.04 -7.07; Ni 2.38 -4.04 -7.07; C -4.82 3.63 5.99; C -4.82 -3.64 5.99; C -0.54 6.06 5.98; C -4.11 4.85 5.99; C -4.11 -4.85 5.99; C -1.96 6.06 5.98; Ni 5.24 0.00 -7.08; C 2.32 6.06 5.99; Al 0.95 0.00 -9.09; Al -1.90 0.00 -9.09; Ni -0.48 2.02 -9.06; Ni -0.48 -2.03 -9.06; Al 0.95 6.06 -7.06; Ni 5.25 6.06 -5.02; Al -1.91 6.06 -7.06; Ni 2.38 2.02 -9.07; Ni 2.38 -2.03 -9.07; Ni 5.24 4.04 -7.07; Ni 5.24 -4.04 -7.07; Al -0.31 2.02 9.54; Al -0.31 -2.02 9.54; Ni 1.11 0.00 9.72; C -4.82 6.06 5.98; Al 3.81 0.00 -9.09; Ni -1.74 0.00 9.72; Al 0.95 4.04 -9.09; Al 0.95 -4.05 -9.09; Al 3.81 6.06 -7.06; Al -1.91 4.04 -9.09; Al -1.91 -4.05 -9.09; Al -3.17 2.02 9.54; Al -3.17 -2.03 9.54; Ni 1.12 4.04 9.72; Ni 1.12 -4.05 9.72; Al 3.81 4.04 -9.09; Al 3.81 -4.05 -9.09; Ni 5.24 2.02 -9.07; Ni 5.24 -2.02 -9.07; Ni -1.74 4.04 9.72; Ni -1.74 -4.04 9.72; Ni -4.60 0.00 9.72; Ni -0.48 6.06 -9.07; Ni 2.38 6.06 -9.06; Al -0.31 6.06 9.54; Al -6.03 2.02 9.54; Al -6.03 -2.02 9.54; Ni -4.60 4.04 9.72; Ni -4.60 -4.04 9.72; Al -3.17 6.06 9.54; Ni 5.24 6.06 -9.07; Al -6.03 6.06 9.54"}, "run_times": ["r²SCAN+rVV10 stresses of the perfect crystal, for its lattice, in the DFT code (2 atoms): 11 s on 16 vCPUs (AMD EPYC).", "relaxations with the learned potential PET-MAD, which propose the guest's sites, 3 runs (128 to 188 atoms): 61 to 383 s each on 16 vCPUs (Intel Xeon).", "r²SCAN+rVV10 relaxation, 27 runs (128 to 188 atoms): 196 to 5,151 s each on 8 vCPUs (AMD EPYC, Intel Xeon).", "r²SCAN+rVV10 single point, with a search for lower electronic states, in the DFT code, 3 runs (128 to 188 atoms): 189 to 492 s each on 16 vCPUs (AMD EPYC, Intel Xeon).", "rev-vdW-DF2 stresses of the perfect crystal, for its lattice, in the DFT code (2 atoms): 11 s on 16 vCPUs (AMD EPYC).", "rev-vdW-DF2 single point, with a search for lower electronic states, in the DFT code, 2 runs (128 atoms): 89 to 90 s each on 16 vCPUs (AMD EPYC).", "RPBE+D4 stresses of the perfect crystal, for its lattice, in the DFT code (2 atoms): 8 s on 16 vCPUs (AMD EPYC).", "RPBE+D4 single point, with a search for lower electronic states, in the DFT code, 2 runs (128 atoms): 78 to 98 s each on 16 vCPUs (AMD EPYC).", "r²SCAN+rVV10 single point, with a search for lower electronic states, in the DFT code, 9 runs (188 atoms): 43 to 71 s each on one H100.", "rev-vdW-DF2 single point, with a search for lower electronic states, in the DFT code, 2 runs (188 atoms): 29 to 35 s each on one H100.", "rev-vdW-DF2 single point, with a search for lower electronic states, in the DFT code, 2 runs (188 atoms): 20 to 24 s each on one H200.", "RPBE+D4 single point, with a search for lower electronic states, in the DFT code, 2 runs (188 atoms): 22 to 29 s each on one H100.", "RPBE+D4 single point, with a search for lower electronic states, in the DFT code, 2 runs (188 atoms): 18 to 23 s each on one H200.", "r²SCAN+rVV10 single point, with a search for lower electronic states, in the DFT code (188 atoms): 57 s on one H200."]}